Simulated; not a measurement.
{"formula": "La3Rh7Zn2", "space_group": "R-3m", "property": "vacancy", "of": {"defect": "Zn vacancy", "charge": 0}, "method": {"name": "r²SCAN supercell, relaxed in a fixed cell", "program": "dft", "known_error": "In 25 pure metals the vacancy's energy was 0.3 eV from the measured one on average and up to 1.1 eV off; no alloy or metallic compound was checked, and of magnetic compounds only two oxides, whose O vacancies were 0.3 and 0.9 eV too high."}, "notes": ["It is in a supercell of 48 atoms that repeats every 10.5 Å.", "In the compound the chemical potential of Zn is at most its element's, and wherever it is lower, the vacancy costs less by as much."], "structure": {"cell": {"a": 5.452, "c": 25.063}, "sites": [["La", "3a", 0, 0, 0], ["La", "6c", 0, 0, 0.1392], ["Rh", "3b", 0, 0, 0.5], ["Rh", "18h", 0.1656, 0.8344, 0.2521], ["Zn", "6c", 0, 0, 0.3343]], "relaxed_in": "r²SCAN", "starting_structure": "a calculated one from the Alexandria database"}, "values": {"formation_energy_with_its_atom_put_in_its_element_eV": 1.84, "the_same_with_no_atom_moved_eV": 2.05, "element_as": "hcp Zn (space group P6_3/mmc)", "change_of_net_moment_muB": 0.0}, "ground_state": {"method": "r²SCAN", "program": "dft", "energy_above_hull_meV_per_atom": 0, "magnetic_order": "none"}, "notes_on_the_results": {"notes": ["Relaxing moves the nearest atoms: 6 Rh by 0.04 Å inwards.", "A learned potential (PET-OMat) gave DFT its first guess, and found no other low minimum by pushing the atoms around this vacancy."]}, "run_times": {"this_property": ["The learned potential PET-OMat, relaxations of a supercell with a vacancy (47 atoms, 1 defect position): 31 s on 16 vCPUs (Intel Xeon).", "r²SCAN relaxation in a fixed cell, 2 runs (3×3×3 k-mesh, 4 steps): 18 s (48 atoms) and 51 s (47 atoms) on 16 vCPUs.", "r²SCAN single point, 5 runs: from 14 s (47 atoms, 3×3×3 k-mesh) to 82 s (47 atoms, 3×3×3 k-mesh, spin-polarised) on 16 vCPUs, summing to 4.0 min.", "r²SCAN single point (12 atoms, 108 k-points): 16 s on 4 vCPUs (Intel Xeon).", "Together these used 91 vCPU-minutes.", "Its runs, timed or not, include those on the perfect crystal, but not any shared ones behind its element's energy."]}}